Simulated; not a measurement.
{"material": "amorphous SiO₂/largely crystalline HfO₂ with an oxide layer of 75% Ba and 25% Gd", "family": "dipole layers between amorphous silica and largely crystalline hafnia", "design": {"dopant": "Gd", "codopant": "Ba", "share": 75}, "added_cations_1e14_per_cm2": {"Ba": 5.44, "Gd": 1.81}, "method": "Learned potentials made this structure. NEP89 quenched the two films, and PET-MAD relaxed them, and then, with every mass set to 25 u, melted the middle of the stack at 5000 K, held it at 3200 K for 4.5 ps, cooled it to 1400 K in 9 ps and then to 100 K, and relaxed it. r²SCAN in VASP at 420 eV (PAW, Γ point, dipole correction) then relaxed it for up to 12 steps, towards 0.12 eV/Å. Atoms tagged 0 stayed where the potentials put them, and those tagged 2 moved as one body. A threshold shift is the vacuum step of a blank, which is the same stack with a layer of HfO₂, less this stack's. The learned potential is poor for open 4f shells, so it melted Y in place of Gd, and only the DFT relaxation tells the two apart. There Gd is trivalent, with its 4f electrons held in the core, so their levels are left out of the gap. Our DFT code has no PAW file of Eu, Gd or Yb with 4f in the core, so VASP calculated these cells. The undoped ones are our DFT code's.", "check_against_measurements": "This method missed its check: for six elements, differences between mean shifts were 0.32 V off, where 0.25 was allowed and predicting no change gives 0.44. That supports a large change's direction, and not its size. The other quantities are unchecked. No measured shift was compared for Ba. Measured with Gd alone, in other stacks: about −0.35 V from a cap of unknown dose, though +0.11 V without the gate's silicon overlayer (Caraveo-Frescas et al., Applied Physics Letters, 2012).", "limits": "There is no silicon channel, gate metal or fixed charge, and the layer was put at the interface by hand. The potentials have no explicit long-range electrostatics. PET-MAD's energies favour large dipoles more than r²SCAN's do, so it probably exaggerates differences between layers. The slab's free faces can set its gap. The melt's height is fixed by an assumed volume for each oxide, which the added thickness mostly repeats.", "note": "This is one small glass. Its step scatters from glass to glass by 0.6 to 1.2 V, depending on the layer, so only the mean of many is a prediction. A state's shares are of its weight inside VASP's PAW spheres, and another division would give other shares.", "zero_of_the_shifts": "The blank only adds HfO₂ to HfO₂, which should shift nothing, yet its vacuum step lies 0.26 ± 0.05 V from that of the stack with no layer, for an unknown cause. So the zero of these shifts is unsure by about that much, and those from the blank were mostly more negative than the measured ones.", "threshold_shift_of_all_cells_V": {"mean": -1.005, "standard_error": 0.079, "cells": 126, "mean_from_the_stack_with_no_layer": -0.74}, "r2SCAN": {"vacuum_step_hafnia_less_silica_eV": 0.084, "slab_gap_eV": 3.643, "highest_filled_state_shares": {"O": 0.91, "Si": 0.0, "Hf": 0.05, "Gd": 0.01, "Ba": 0.02}, "lowest_empty_state_shares": {"O": 0.51, "Si": 0.47, "Hf": 0.0, "Gd": 0.0, "Ba": 0.01}, "threshold_shift_V": -1.643, "largest_force_left_eV_per_angstrom": 0.131, "dopants": {"Ba": {"effective_coordination_number": 5.37, "oxygen_bond_angstrom": 2.651, "share_of_its_oxygens_on_Si": 0.52, "share_of_its_oxygens_on_Hf": 0.52}, "Gd": {"effective_coordination_number": 5.67, "oxygen_bond_angstrom": 2.32, "share_of_its_oxygens_on_Si": 0.18, "share_of_its_oxygens_on_Hf": 0.82}}, "Si_O_Si_bridges": 44, "oxygens_on_one_Si": 8, "O_O_bonds": 0}, "structure_from_the_learned_potentials": {"cell_angstrom": [10.5, 10.5, 30.0], "elements": "O O Si O O O O Si Si O O Si O O O Si O O Si Si Si O O Si O O O Si O O Si Si O O O O O Si Si O O O Si Si O O Si O O Si O O O O O O O O O Si O Si Si O O O O Si Si O O Si O Hf O Hf O Hf Hf O O Hf Hf O O O O Hf O O O O O O O Hf O Hf O Hf O Hf O O Hf O O Hf O O O Hf O Hf O O O O O Hf O O O Hf O O O O Hf Hf O Hf Hf Hf O O O Hf O O O O O Hf O O Gd O Ba Ba Gd O O O O Ba O O Ba Ba Ba", "tags": "01110100010100111001001000001100110001001010111011101010000110101111011111221112112122221122211211111212211122222222111112111212122112122221122211111111111111111", "positions_angstrom": [[2.293, 9.936, 7.392], [7.971, 0.473, 9.98], [7.476, 7.798, 12.336], [2.447, 6.132, 10.491], [10.026, 10.475, 7.598], [0.74, 5.9, 12.437], [7.614, 9.796, 6.289], [3.198, 8.731, 6.798], [0.568, 2.601, 8.866], [4.399, 2.804, 13.552], [9.346, 1.275, 5.501], [3.382, 3.904, 12.897], [1.461, 1.271, 8.873], [9.196, 4.045, 5.632], [8.229, 2.34, 11.792], [6.548, 6.098, 10.059], [8.972, 7.295, 12.807], [6.15, 9.936, 8.444], [1.002, 10.329, 8.292], [7.769, 3.901, 11.989], [3.392, 6.002, 7.674], [3.493, 7.612, 7.951], [9.029, 4.656, 12.646], [0.441, 7.893, 5.998], [5.853, 1.203, 6.483], [0.282, 7.858, 7.639], [1.754, 5.787, 7.741], [6.083, 5.442, 6.94], [7.35, 7.405, 10.683], [5.423, 0.288, 10.867], [0.398, 6.431, 8.45], [9.341, 2.633, 6.421], [7.238, 4.706, 10.639], [3.345, 3.75, 11.257], [2.081, 8.043, 5.726], [0.166, 2.857, 7.324], [4.703, 9.292, 6.316], [2.819, 4.565, 9.972], [6.062, 10.117, 6.828], [10.09, 9.16, 5.417], [4.133, 5.332, 13.148], [6.029, 2.026, 8.944], [4.875, 6.586, 12.46], [9.2, 10.286, 6.192], [1.049, 9.444, 9.643], [1.457, 3.824, 9.477], [0.998, 9.905, 11.234], [9.614, 5.577, 7.854], [10.12, 0.286, 11.481], [5.817, 3.169, 14.335], [9.808, 2.384, 9.825], [6.267, 6.156, 8.383], [6.669, 3.895, 13.155], [4.55, 5.86, 6.473], [2.329, 10.48, 11.831], [10.116, 6.56, 5.486], [7.469, 5.895, 6.167], [5.995, 3.833, 6.944], [8.076, 2.392, 7.401], [6.379, 0.583, 9.658], [7.229, 9.257, 12.895], [9.087, 5.544, 6.278], [9.046, 1.34, 10.794], [3.85, 4.76, 8.644], [1.032, 8.303, 11.771], [4.04, 7.934, 12.647], [5.083, 6.28, 10.807], [1.104, 6.79, 11.179], [6.465, 2.39, 7.426], [1.998, 3.732, 13.677], [0.046, 6.643, 9.977], [9.795, 5.955, 13.201], [6.392, 4.292, 20.944], [9.979, 2.741, 17.876], [4.618, 0.406, 22.574], [8.11, 1.668, 24.153], [1.04, 3.987, 18.972], [1.332, 4.578, 15.379], [4.898, 5.679, 20.418], [6.356, 2.819, 24.582], [5.703, 4.053, 15.685], [5.684, 8.62, 17.666], [9.856, 4.254, 23.05], [8.481, 4.222, 18.632], [4.617, 5.656, 22.568], [9.863, 0.378, 24.527], [1.106, 0.412, 22.569], [4.612, 6.916, 24.15], [9.822, 4.288, 21.029], [2.81, 10.327, 15.429], [9.865, 8.069, 24.58], [8.113, 8.384, 22.767], [4.615, 8.383, 22.761], [5.679, 1.665, 19.397], [6.384, 9.709, 20.924], [4.611, 1.668, 24.153], [2.793, 1.57, 19.919], [2.604, 0.501, 17.204], [8.306, 1.729, 17.329], [2.822, 8.306, 19.057], [7.538, 8.826, 18.498], [1.107, 1.669, 24.152], [1.474, 9.828, 18.57], [1.107, 3.136, 22.76], [1.109, 6.919, 24.146], [2.829, 9.575, 20.896], [2.909, 4.64, 20.818], [8.172, 5.235, 20.31], [6.366, 0.378, 24.524], [4.61, 3.13, 22.758], [2.859, 5.626, 24.512], [9.863, 9.506, 23.053], [8.105, 5.662, 22.569], [2.858, 4.249, 23.048], [8.107, 3.135, 22.762], [1.101, 5.659, 22.567], [3.875, 2.026, 17.376], [4.503, 7.456, 19.711], [9.412, 6.812, 20.133], [1.019, 0.285, 20.323], [10.164, 3.903, 16.264], [2.86, 8.066, 24.578], [4.23, 9.975, 18.578], [4.56, 0.391, 20.344], [2.49, 6.159, 15.27], [6.36, 5.626, 24.526], [4.487, 4.72, 18.681], [6.36, 8.068, 24.583], [2.957, 3.346, 18.7], [6.366, 9.502, 23.056], [8.118, 0.411, 22.571], [0.972, 5.378, 20.394], [8.075, 8.39, 20.297], [6.358, 4.253, 23.052], [3.602, 7.876, 17.252], [9.858, 2.82, 24.58], [2.86, 0.377, 24.52], [8.111, 6.916, 24.154], [2.859, 2.818, 24.578], [1.075, 1.709, 17.15], [9.788, 9.62, 20.881], [1.112, 8.386, 22.756], [9.856, 5.628, 24.522], [2.863, 9.502, 23.053], [10.335, 1.638, 19.636], [6.416, 1.741, 14.77], [6.058, 1.751, 17.184], [1.568, 6.876, 19.354], [3.929, 8.945, 10.257], [8.191, 10.478, 15.108], [4.181, 5.768, 16.602], [6.798, 6.755, 20.339], [6.057, 10.114, 16.44], [6.403, 6.73, 13.02], [6.067, 6.96, 16.701], [1.887, 8.278, 14.426], [2.58, 4.194, 16.868], [10.196, 5.999, 14.741], [7.952, 1.674, 20.416], [4.659, 0.081, 13.445], [8.039, 5.415, 16.327]]}, "structure_after_r2SCAN": {"cell_angstrom": [10.5, 10.5, 30.0], "elements": "O O Si O O O O Si Si O O Si O O O Si O O Si Si Si O O Si O O O Si O O Si Si O O O O O Si Si O O O Si Si O O Si O O Si O O O O O O O O O Si O Si Si O O O O Si Si O O Si O Hf O Hf O Hf Hf O O Hf Hf O O O O Hf O O O O O O O Hf O Hf O Hf O Hf O O Hf O O Hf O O O Hf O Hf O O O O O Hf O O O Hf O O O O Hf Hf O Hf Hf Hf O O O Hf O O O O O Hf O O Gd O Ba Ba Gd O O O O Ba O O Ba Ba Ba", "tags": "01110100010100111001001000001100110001001010111011101010000110101111011111221112112122221122211211111212211122222222111112111212122112122221122211111111111111111", "positions_angstrom": [[2.293, 9.936, 7.392], [7.993, 0.428, 9.915], [7.499, 7.64, 12.315], [2.47, 6.07, 10.513], [10.026, 10.475, 7.598], [0.778, 5.871, 12.46], [7.614, 9.796, 6.289], [3.198, 8.731, 6.798], [0.568, 2.601, 8.866], [4.529, 2.607, 13.399], [9.346, 1.275, 5.501], [3.457, 3.684, 12.797], [1.461, 1.271, 8.873], [9.196, 4.045, 5.632], [8.196, 2.228, 11.752], [6.548, 5.999, 10.045], [8.971, 7.155, 12.894], [6.15, 9.936, 8.444], [1.002, 10.329, 8.292], [7.781, 3.796, 11.912], [3.392, 6.002, 7.674], [3.493, 7.612, 7.951], [9.115, 4.566, 12.368], [0.441, 7.893, 5.998], [5.853, 1.203, 6.483], [0.282, 7.858, 7.639], [1.754, 5.787, 7.741], [6.083, 5.442, 6.94], [7.429, 7.241, 10.672], [5.453, 0.254, 10.874], [0.398, 6.431, 8.45], [9.341, 2.633, 6.421], [7.171, 4.559, 10.575], [3.43, 3.632, 11.151], [2.081, 8.043, 5.726], [0.166, 2.857, 7.324], [4.703, 9.292, 6.316], [2.835, 4.523, 9.962], [6.062, 10.117, 6.828], [10.09, 9.16, 5.417], [4.164, 5.135, 13.106], [6.029, 2.026, 8.944], [4.868, 6.431, 12.442], [9.2, 10.286, 6.192], [1.024, 9.423, 9.624], [1.45, 3.827, 9.461], [1.022, 9.868, 11.223], [9.614, 5.577, 7.854], [10.131, 0.232, 11.479], [5.932, 2.922, 14.227], [9.814, 2.348, 9.824], [6.267, 6.156, 8.383], [6.799, 3.825, 13.187], [4.55, 5.86, 6.473], [2.375, 10.466, 11.74], [10.116, 6.56, 5.486], [7.469, 5.895, 6.167], [5.995, 3.833, 6.944], [8.076, 2.392, 7.401], [6.389, 0.574, 9.66], [7.226, 9.116, 12.794], [9.087, 5.544, 6.278], [9.06, 1.268, 10.77], [3.85, 4.76, 8.644], [1.068, 8.269, 11.764], [3.988, 7.748, 12.649], [5.09, 6.198, 10.782], [1.137, 6.752, 11.191], [6.465, 2.39, 7.426], [2.042, 3.391, 13.488], [0.079, 6.615, 9.984], [9.8, 5.781, 13.156], [6.233, 3.613, 20.65], [9.907, 2.197, 17.643], [4.46, -0.309, 22.249], [7.952, 0.953, 23.828], [0.838, 3.457, 18.694], [1.239, 4.077, 15.206], [4.741, 4.988, 20.132], [6.198, 2.104, 24.257], [5.74, 3.675, 15.647], [5.579, 8.236, 17.256], [9.698, 3.539, 22.726], [8.248, 3.554, 18.349], [4.459, 4.941, 22.244], [9.705, -0.338, 24.202], [0.948, -0.304, 22.245], [4.454, 6.2, 23.825], [9.669, 3.615, 20.717], [2.798, 9.929, 15.262], [9.707, 7.354, 24.255], [7.955, 7.669, 22.442], [4.456, 7.668, 22.437], [5.605, 1.03, 19.215], [6.256, 8.984, 20.609], [4.452, 0.953, 23.828], [2.668, 0.92, 19.618], [2.574, -0.007, 17.058], [8.3, 1.076, 17.164], [2.716, 7.691, 18.762], [7.406, 8.157, 18.17], [0.949, 0.954, 23.827], [1.366, 9.22, 18.261], [0.948, 2.42, 22.435], [0.951, 6.204, 23.822], [2.687, 8.905, 20.584], [2.742, 3.995, 20.467], [7.996, 4.531, 20.059], [6.208, -0.337, 24.2], [4.451, 2.415, 22.433], [2.701, 4.911, 24.187], [9.704, 8.791, 22.729], [7.947, 4.946, 22.245], [2.7, 3.534, 22.723], [7.949, 2.42, 22.437], [0.943, 4.944, 22.242], [3.827, 1.508, 17.211], [4.315, 6.708, 19.359], [9.286, 6.1, 19.833], [0.87, -0.401, 20.027], [10.031, 3.352, 16.019], [2.702, 7.351, 24.253], [4.13, 9.369, 18.341], [4.422, -0.204, 20.088], [2.384, 5.64, 15.143], [6.202, 4.911, 24.201], [4.431, 4.008, 18.413], [6.202, 7.353, 24.259], [2.774, 2.782, 18.476], [6.207, 8.786, 22.731], [7.96, -0.304, 22.246], [0.744, 4.842, 20.091], [7.895, 7.705, 19.979], [6.2, 3.538, 22.728], [3.482, 7.437, 16.914], [9.699, 2.105, 24.255], [2.702, -0.338, 24.196], [7.953, 6.201, 23.829], [2.701, 2.103, 24.253], [1.059, 1.227, 16.993], [9.633, 8.938, 20.545], [0.954, 7.671, 22.431], [9.698, 4.912, 24.197], [2.705, 8.787, 22.728], [10.274, 1.019, 19.379], [6.548, 1.49, 14.601], [6.047, 1.541, 17.038], [1.427, 6.271, 18.985], [3.962, 8.901, 10.313], [8.296, 10.174, 15.009], [4.116, 5.271, 16.439], [6.658, 6.07, 19.998], [5.979, 9.808, 16.177], [6.402, 6.589, 12.974], [5.936, 6.62, 16.229], [1.852, 7.834, 14.483], [2.461, 3.646, 16.665], [10.141, 5.604, 14.697], [7.905, 0.907, 20.105], [4.695, -0.163, 13.523], [8.058, 5.202, 16.328]]}, "run_times": ["melt and quench of 2 cells with the learned potential PET-MAD, 64 runs (161 atoms): 1,948 to 7,378 s each on 4 vCPUs (AMD EPYC, Intel Xeon).", "r²SCAN relaxation in VASP, 126 runs (161 atoms): 1,208 to 7,001 s each on 16 vCPUs (AMD EPYC, Intel Xeon).", "HSE06 single point in VASP, 4 runs (161 atoms): 1,937 to 2,268 s each on 16 vCPUs (AMD EPYC)."]}